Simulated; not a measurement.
{"formula": "Cu2MoO4", "space_group": "Fddd", "property": "point defect", "of": {"defect": "Cu vacancy"}, "method": {"name": "r²SCAN supercell at one k-point, searched from several starting structures in PBEsol, corrected for its size, and set against HSE06's band edges", "program": "VASP 6.6.1, with our DFT code for the band edges and the permittivity, and pydefect 0.10.1 for the correction", "known_error": "This sort of defect wasn't checked systematically, but donors' levels deeper than 0.1 eV were 0.4 eV from measured ones on average, and anion vacancies' 0.6 eV, and localised holes were up to 0.8 eV too deep; formation energies were 0.5 eV off for Schottky and Frenkel pairs, nearly all in halides, and a like calculation of neutral oxygen vacancies was 0.8 eV off."}, "notes": ["Charges from +1 to −1 were calculated, in a supercell of 70 atoms whose images lie 9.9 Å apart. There, at one mean-value k-point, away from Γ, VASP relaxed eight defect structures with PBEsol, and then, with r²SCAN, the best at each charge that the defect held. A relaxation stops, often at its first step in the second functional, once it is predicted to gain under 4 meV more in the first or 8 meV in the second, and that gain is counted. One that runs out of steps may have up to 50 meV left. The size correction (after Kumagai and Oba) uses a static permittivity of 7.4 to 9.7 by axis.", "Only the nearest neighbours are listed, so longer bonds may be left out. In such a compound of Mo, HSE06's gap may be too wide as well as too narrow, and the levels' depths err with it. The edges' error also passes into the formation energies of charged states, and of those with a shallow or localised carrier.", "The remaining notes are on the crystal's structure and ground state.", "r²SCAN binds monovalent Cu in oxides too weakly against divalent Cu and the metal, by about 0.1 eV for each Cu atom in our test against measurement. So it makes Cu₂O unstable against CuO and Cu, though the real one is stable.", "r²SCAN puts Cu's and Ag's filled d levels too high, so such a compound's gap is typically 0.8 to 1.5 eV too narrow, and can close."], "caution": "Some of these results are doubtful; see the notes after them.", "values": {"host_band_gap_eV": 2.54, "stable_charges": [0, -1], "further_charges_may_be_stable": true, "transition_levels": [{"charges": "0/-1", "above_valence_band_eV": 0.6, "below_conduction_band_eV": 1.94, "kind": "hole localised at the defect"}], "formation_energy_with_fermi_level_at_valence_band_top_eV": {"0": 0.69, "-1": 1.29}, "formation_energy_with_fermi_level_in_mid_gap_eV": 0.02, "growth_for_these_energies": {"favours_the_defect": "most", "chemical_potentials_from_elements_at_0_K_eV": {"Cu": 0.0}, "in_equilibrium_with": ["the phases into which the crystal would decompose, in its place", "elemental Cu"]}, "unpaired_electrons": {"0": 1, "-1": 0}, "capture_of_a_carrier": {"charge_before": 0, "captures": "electron", "zero_phonon_line_eV": 1.94, "relaxation_energy_eV": 0.19, "mean_phonon_energy_meV": 77, "huang_rhys_factor": null, "classical_barrier_to_nonradiative_capture_eV": 3.89, "emission_peak_if_radiative_eV": 1.74, "emission_width_at_300_K_eV": 0.3}}, "structure": {"origin_choice": 2, "cell": {"a": 8.917, "b": 9.26, "c": 9.949}, "sites": [["Cu", "16g", 0.125, 0.125, 0.4927], ["Mo", "8a", 0.125, 0.125, 0.125], ["O", "32h", -0.0133, 0.267, 0.4833]], "relaxed_in": "r²SCAN", "starting_structure": "a calculated one from the Open Quantum Materials Database"}, "ground_state": {"method": "r²SCAN", "program": "our DFT code", "energy_above_hull_meV_per_atom": 52, "magnetic_order": "none"}, "notes_on_the_results": {"notes": ["Aligned by the mean electrostatic potential, HSE06's valence-band top lies 0.66 eV below r²SCAN's, and its conduction-band bottom 0.26 eV above r²SCAN's, whose gap is 1.62 eV with the supercell's settings. Unless it is said below, a deep level stays put while those edges move, so its depth changes by that edge's shift.", "At the level (0/−1) the hole is localised on a single Cu (one with 4 O neighbours). Its energy is taken from the orbital that it empties, in the distorted cell with that orbital filled, since r²SCAN would spread it out, and moves with the valence-band top from r²SCAN to HSE06. It isn't known whether the defect can turn positive, since no starting structure put a second hole into the first one's distortion.", "At a charge of −1, one Cu atom nearby moves 1.3 Å, to lie between two empty sites, and then has 4 O at 2.04 Å. At a charge of 0 the defect has the localised hole. 83% of its orbital is on one Cu. The Cu's 4 bonds to O, of 2.04 Å, change by between −0.03 and +0.02 Å.", "These energies put the crystal 52 meV per atom above its competing phases of other formulas, so it is taken as level with them, which narrows the chemical potentials' range or fixes them.", "At a charge of 0 the defect can capture an electron from the conduction-band bottom, which frees 1.94 eV. The atoms then move, by 2.2 amu^½ Å in mass-weighted distance, and give 0.19 eV to phonons, so the emission peaks at 1.74 eV. Of that relaxation, 0.10 eV is the correction for the cell's size, mostly for the ions' polarisation beyond it. The motion and its forces are only those within the cell. By the forces that set off that motion, the phonons' mean energy is 77 meV, and so the Huang–Rhys factor is 2.5. That makes the band 0.29 eV wide at half its height in the cold, and 0.30 eV at 300 K. The two states' parabolas cross 3.9 eV up, which is the classical barrier to capture without light. Any error in HSE06's gap passes into these energies. Stiff modes rule the phonons' mean energy, and far softer ones the atoms' motion, so that Huang–Rhys factor can't be trusted. The electron is taken from its band's edge, though by this method it first traps itself in this crystal, by 0.21 eV, which would lower the zero-phonon line by as much. In our tests in GaN, this method's emission peaks were 0.15 to 0.9 eV too low.", "O₂ is taken as no richer than at 1000 K and 1 bar, and all else is at 0 K. With the Fermi level less than 1.25 eV below the conduction-band bottom its energy is below zero, so it would form until it had pushed the Fermi level back. No growth is in equilibrium with so unstable a crystal. Its own atoms' chemical potentials are on average 0.05 eV higher than those that are used, and one element's may be many times that, which would shift the formation energies, but not the levels.", "The remaining notes are on the crystal's structure and ground state.", "The crystal's relaxation moved far from the starting structure."]}, "run_times": {"this_property": ["Our DFT code, r²SCAN single point (14 atoms, 4×4×4 k-mesh): 17 s on 4 vCPUs (Intel Xeon Platinum 8259CL).", "Our DFT code, HSE06 single point with band energies (14 atoms, 4×4×4 k-mesh, bands at 2 k-points): 68 s on 16 vCPUs (AMD EPYC).", "Our DFT code, r²SCAN single point with band energies (14 atoms, 5×5×5 k-mesh, bands at 4 k-points): 36 s on 4 vCPUs (AMD EPYC 7R43).", "Our DFT code, r²SCAN DFPT Γ-point phonons, permittivity and Born charges with their ground state (14 atoms, 75 k-points, further k-points of its own for the field's response): 2.5 min on 4 vCPUs (Intel Xeon 6975P-C).", "pydefect, finite-size charge corrections, 12 runs: 2 to 3 s each on 4 vCPUs, summing to 30 s.", "Its runs, timed or not, include those on the perfect crystal, and any on an element, but not those behind its hull of competing phases."]}}